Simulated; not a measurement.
{"formula": "Rb3TlO3", "space_group": "C2/m", "property": "effective masses", "method": {"name": "r²SCAN without spin–orbit coupling or phonons, as the bare bands' conductivity masses, averaged over each edge's carriers at 300 K", "program": "The DFT code and BoltzTraP2 26.3.1", "known_error": "We have no test on bands as narrow as its holes', whose masses depend strongly on the functional, and whose real carriers often hop as small polarons, while in our tests the electrons' masses of 12 semiconductors were 8% off HSE06's."}, "notes": ["A carrier's mass is the harmonic mean over directions.", "The distance to the next band is the least at one k-point, among the states within 0.1 eV of the edge.", "Coordinates of k are in the reciprocal axes of the conventional cell.", "The remaining notes are on the crystal's structure and ground state.", "The gap in r²SCAN is typically 20 to 30% too narrow, by our tests."], "caution": "Some of these results are doubtful; see the notes after them.", "values": {"electron_mass_mₑ": 0.49, "electron_masses_by_direction_mₑ": {"at 16° from [101]": 0.43, "along b": 0.46, "at 10° from [10−1]": 0.62}, "electron_density_of_states_mass_mₑ": 0.48, "effective_density_of_conduction_states_at_300_K_per_cm3": 8.4e+18, "conduction_bottom_at": "Γ", "distance_to_the_next_conduction_band_eV": 1.7, "hole_mass_mₑ": 8.4, "hole_masses_by_direction_mₑ": {"at 5° from [101]": 5.0, "along b": 11, "at 2° from [10−1]": 15}, "hole_density_of_states_mass_mₑ": 13, "effective_density_of_valence_states_at_300_K_per_cm3": 1.1e+21, "valence_top_at": "zone-boundary point k = (0.5, 0.5, −0.5)", "distance_to_the_next_valence_band_eV": 0.0}, "structure": {"cell": {"a": 7.773, "b": 11.944, "c": 6.968, "beta": 100.19}, "sites": [["Rb", "4g", 0, 0.1891, 0], ["Rb", "4h", 0, 0.2524, 0.5], ["Rb", "4i", 0.3668, 0, 0.1458], ["Tl", "4i", 0.1903, 0, 0.6437], ["O", "4i", 0.0919, 0, 0.3245], ["O", "8j", 0.1886, 0.3527, 0.2261]], "relaxed_in": "r²SCAN", "starting_structure": "a guess, made by putting other elements into another crystal's structure, and relaxing or resizing it with learned potentials"}, "ground_state": {"method": "r²SCAN", "program": "dft", "energy_above_hull_meV_per_atom": 9, "magnetic_order": "none"}, "notes_on_the_results": {"notes": ["HSE06 puts the valence top near k = (0.47, 0, −0.33), so the holes' masses may differ from these.", "The remaining notes are on the crystal's structure and ground state.", "The crystal lies 9 meV per atom above another structure of this formula, one from the Materials Project in space group P2_1/c."]}, "run_times": {"this_property": ["r²SCAN single point with band energies, 5 runs (14 atoms, 30 k-points): from 4 s (bands at 55 k-points) to 36 s (bands at 320 k-points) on 16 vCPUs, summing to 83 s.", "BoltzTraP2, band interpolation and Boltzmann transport (14 atoms, 10 bands, 467 irreducible k-points): 11 s on 4 vCPUs (Intel Xeon).", "Together these used 23 vCPU-minutes."]}}